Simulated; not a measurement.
{"molecule": "Co(CF3)(CO)4", "what": "How tetracarbonyl(trifluoromethyl)cobalt ionises, takes up an electron and breaks into ions, in the gas", "formula": "C5CoF3O4", "ligands": {"CF3": "trifluoromethyl", "CO": "carbonyl"}, "about": "Each species is calculated as one molecule in vacuum, in its lowest form found. Molecules are chosen to fill series, and some have never been made.", "series": ["The ions of Co(CO)4X, in the gas", "Ions by the loss of X from Co(CO)4X, in the gas", "Ions by the loss of CO from Co(CO)4X, in the gas"], "method": {"program": "PySCF 2.15.1, with density fitting. Our own code converges most of its orbitals, by direct minimisation, moves the atoms, and does some of its sums in a faster order.", "structures": "Relaxed in ωB97X-D3(BJ) and def2-TZVP (def2-SVP on C and H past 12 atoms), with core potentials beyond Kr, and with diffuse s and p functions for an anion. Differences of its forces gave the harmonic vibrations. Hirshfeld's charges and spins rest on spherical, spin-restricted Hartree–Fock atoms in their ground configurations, with fractional fillings.", "search": "A neutral's shapes, conformers and spins were searched with the learned potential OrbMol-v2, and then with DFT. Each ion was relaxed in its likely spins, first in def2-SVP, from the neutral's structure, from forms that the potential proposed and, with up to 8 atoms, from stretched and bent ones. It's the lowest form that any start reached, even if its bonds changed. Other isomers weren't searched for, and may lie lower.", "energies": "Differences of single points on those structures, with all electrons and scalar relativity (X2C), in x2c-TZVPPall with diffuse s, p and d functions (on H, x2c-TZVPall with a diffuse s). Each electronic state is the lowest found in ωB97X-D3(BJ), and the other methods start from it. Open shells are unrestricted, and so is a singlet where that was found to lower it. The main method is ωB97M-V, whose VV10 term is added after convergence, and B2GP-PLYP is a double hybrid. Each species has the spin that is lowest in ωB97M-V, unless all three other functionals put another lower. PBE0, and r²SCAN more so, tend to spread a hole or an extra electron too widely, which makes such ions too stable. An anion counts only if it holds its electron, in ωB97M-V and at its own structure, since the energy of one that doesn't depends on the basis.", "shared_terms": "Every method's value includes the same spin–orbit shift, from two-component X2C with Boettger's screening, in a split-valence basis, with 30% exact and 70% non-collinear Slater exchange, whose spin part is scaled where a transition metal's spin would otherwise change. In tests that scaling itself lowered a state by up to 0.14 eV (2% of an ionisation energy), and which states had it isn't recorded. The shift can also miss much of a degenerate level's lowering, which matters most in small radicals of heavy metals. Adiabatic values and thresholds are for 0 K, with the same unscaled zero-point energies. Vertical ones have none. An affinity is positive where the anion lies below the neutral.", "neutrals_whose_search_was_refined_in_PBE0-D3(BJ)_in_dft": ["Co(CF3)(CO)4", "Co(CO)4", "CF3", "Co(CF3)(CO)3", "CO"]}, "checks_against_measurements": ["On 24 measured vertical ionisation energies of transition metals' compounds (d⁰ and d¹⁰ halides and oxides, metallocenes and two carbonyls), ωB97M-V is off by a mean of 0.22 eV (2.3%), which passes the limit of 5% that was set beforehand, as do its trends. It had no case like this one, so this counts as unchecked.", "On 23 measured adiabatic ionisation energies of transition metals' compounds (small oxides, carbonyls, Cp compounds and three monofluorides), ωB97M-V is off by a mean of 0.22 eV (2.9%), which passes the limit of 5% that was set beforehand, as do its trends. It had no case like this one, so this counts as unchecked.", "On 36 measured adiabatic electron affinities of transition metals' compounds (mostly oxides and carbonyls, with only two halides), ωB97M-V is off by a mean of 0.20 eV (9.8%), which passes the limit of 12% that was set beforehand, as do its trends. It had no case like this one, so this counts as unchecked.", "On 14 measured vertical detachment energies (two thirds of them of metal halides' closed-shell anions), ωB97M-V is off by a mean of 0.13 eV (2.7%), but that is too few to judge. It gave no value for 1 more. Its mean signed error is -2.0%, and its largest is 0.22 eV. Its differences between related molecules are 17% off, and 5 of the 5 that are clearly not zero have the right sign. The other methods' mean errors are PBE0-D3(BJ) 11.1% on 14, r²SCAN-D4 15.0% on 14, B2GP-PLYP-D3(BJ) 5.4% on 14, CCSD(T) 1.2% on 14.", "On 16 measured thresholds of dissociative ionisation (of halomethanes, three hydrides and three carbonyls), ωB97M-V is off by a mean of 0.25 eV (2.1%), which passes the limit of 3% that was set beforehand, as do its trends. It had no case like this one, so this counts as unchecked.", "Vertical affinities and the other thresholds have no check of their own."], "check_of_the_search": "120 of these molecules, of up to 25 atoms, were drawn at random and calculated again from other starts, with twice the search. Of 63 main-group ones, 59 kept their ionisation energies and adiabatic affinity within 0.05 eV (about 0.5% of an ionisation energy), and in 1 a value changed by over 0.2 eV or only one search found the ion. Of 57 with a transition metal, 54 kept their ionisation energies and adiabatic affinity within 0.05 eV (about 0.5% of an ionisation energy), and in none a value changed by over 0.2 eV or only one search found the ion.", "check_in_a_second_code": "Psi4 1.11 repeated ωB97M-V's single points for 56 small molecules drawn at random, from its own first guess and with no search for the electronic state. Of 99 adiabatic ionisation energies and affinities, 88 agree within 0.02 eV (about 0.2% of an ionisation energy, or 1% of an affinity), and 9 differ by over 0.1 eV. In 8 of those Psi4's total energies are the higher, as they would be if it stopped in a higher state. The median difference is 0.3 meV. ", "doubts": ["Some of these results are doubtful; see the notes after them."], "ionisation": {"vertical_ionisation_energy": {"eV": {"ωB97M-V": 8.81, "PBE0-D3(BJ)": 8.94, "r²SCAN-D4": 9.23, "B2GP-PLYP-D3(BJ)": 10.06}, "agreement": "They agree on its sign, and span 1.25 eV (14% of ωB97M-V's).", "of_which_eV": {"spin–orbit": -0.01}}, "adiabatic_ionisation_energy": {"eV": {"ωB97M-V": 7.91, "PBE0-D3(BJ)": 8.17, "r²SCAN-D4": 8.69, "B2GP-PLYP-D3(BJ)": 9.59}, "agreement": "They agree on its sign, and span 1.68 eV (21% of ωB97M-V's).", "of_which_eV": {"zero-point": -0.03, "spin–orbit": 0.0}}, "the_ion's_relaxation_from_the_neutral's_structure_in_ωB97M-V_eV": -0.88, "the_orbital_that_is_emptied_in_ωB97M-V": {"percent_on": {"Co 3d": 70, "C 2p": 13, "O 2p": 10, "C 2s": 5}, "rms_radius_Å": 1.3, "without_that_electron_it_is_a": "doublet"}}, "attachment": {"vertical_electron_affinity": {"eV": {"ωB97M-V": 0.31, "PBE0-D3(BJ)": 0.5, "r²SCAN-D4": 0.48, "B2GP-PLYP-D3(BJ)": -0.8}, "agreement": "They disagree on its sign, and span 1.30 eV (419% of ωB97M-V's).", "of_which_eV": {"spin–orbit": 0.0}}, "adiabatic_electron_affinity": {"eV": {"ωB97M-V": 1.12, "PBE0-D3(BJ)": 1.33, "r²SCAN-D4": 1.49, "B2GP-PLYP-D3(BJ)": 0.1}, "agreement": "They agree on its sign, and span 1.39 eV (124% of ωB97M-V's).", "of_which_eV": {"zero-point": 0.11, "spin–orbit": 0.0}}, "anion's_vertical_detachment_energy": {"eV": {"ωB97M-V": 2.18, "PBE0-D3(BJ)": 2.46, "r²SCAN-D4": 2.54, "B2GP-PLYP-D3(BJ)": 1.57}, "agreement": "They agree on its sign, and span 0.97 eV (44% of ωB97M-V's).", "of_which_eV": {"spin–orbit": 0.0}}, "the_ion's_relaxation_from_the_neutral's_structure_in_ωB97M-V_eV": -0.7, "the_extra_electron's_orbital_in_the_relaxed_anion_in_ωB97M-V": {"percent_on": {"Co 3d": 35, "C 2p": 30, "O 2p": 14, "C 2s": 14, "beyond the free atoms' filled and partly filled shells": 4}, "rms_radius_Å": 1.8, "without_that_electron_it_is_a": "singlet"}}, "breaking": {"a_threshold_is": "The least energy that an electron has to bring, for two parts at rest in their lowest forms. An ion can appear later than that, since no barrier or rate of breaking is calculated, and attachment happens only at the molecule's resonances, which aren't calculated either. A negative threshold means that the step gives out energy. To break a bond into neutrals or an ion pair, an electron usually has to excite the molecule first, which can take several eV more than the energy given. Only the breaks that are listed were calculated, and another, such as one within a ligand or the loss of H2 or HX, may need less.", "breaks": [{"parts": [{"species": "Co(CO)4", "name": "tetracarbonylcobalt", "spins": {"Co(CO)4": "doublet", "Co(CO)4⁺": "triplet", "Co(CO)4⁻": "singlet"}, "in_ωB97M-V_eV": {"adiabatic ionisation energy": 7.02, "adiabatic electron affinity": 2.27}}, {"species": "CF3", "name": "trifluoromethyl radical", "spins": {"CF3": "doublet", "CF3⁺": "singlet", "CF3⁻": "singlet"}, "in_ωB97M-V_eV": {"adiabatic ionisation energy": 8.91, "adiabatic electron affinity": 1.84}}], "thresholds": [{"bond dissociation energy at 0 K": "Co(CF3)(CO)4 → Co(CO)4 + CF3", "eV": {"ωB97M-V": 2.2, "PBE0-D3(BJ)": 1.9, "r²SCAN-D4": 2.1, "B2GP-PLYP-D3(BJ)": 3.01}, "agreement": "They agree on its sign, and span 1.11 eV (50% of ωB97M-V's).", "of_which_eV": {"zero-point": -0.1, "spin–orbit": 0.0}}, {"dissociative ionisation": "e⁻ + Co(CF3)(CO)4 → Co(CO)4⁺ + CF3 + 2 e⁻", "eV": {"ωB97M-V": 9.21, "PBE0-D3(BJ)": 9.31, "r²SCAN-D4": 10.2, "B2GP-PLYP-D3(BJ)": 10.64}, "agreement": "They agree on its sign, and span 1.43 eV (16% of ωB97M-V's).", "of_which_eV": {"zero-point": -0.14, "spin–orbit": 0.0}, "dissociation_energy_of_Co(CF3)(CO)4⁺_into_these_in_ωB97M-V_eV": 1.31}, {"dissociative ionisation": "e⁻ + Co(CF3)(CO)4 → Co(CO)4 + CF3⁺ + 2 e⁻", "eV": {"ωB97M-V": 11.11, "PBE0-D3(BJ)": 10.98, "r²SCAN-D4": 11.22, "B2GP-PLYP-D3(BJ)": 12.08}, "agreement": "They agree on its sign, and span 1.10 eV (10% of ωB97M-V's).", "of_which_eV": {"zero-point": -0.03, "spin–orbit": 0.0}, "dissociation_energy_of_Co(CF3)(CO)4⁺_into_these_in_ωB97M-V_eV": 3.2}, {"dissociative attachment": "e⁻ + Co(CF3)(CO)4 → Co(CO)4⁻ + CF3", "eV": {"ωB97M-V": -0.08, "PBE0-D3(BJ)": -0.64, "r²SCAN-D4": -0.95, "B2GP-PLYP-D3(BJ)": -3.31}, "agreement": "They agree on its sign, and span 3.23 eV (4038% of ωB97M-V's).", "of_which_eV": {"zero-point": -0.07, "spin–orbit": 0.0}, "dissociation_energy_of_Co(CF3)(CO)4⁻_into_these_in_ωB97M-V_eV": 1.05}, {"dissociative attachment": "e⁻ + Co(CF3)(CO)4 → Co(CO)4 + CF3⁻", "eV": {"ωB97M-V": 0.36, "PBE0-D3(BJ)": 0.4, "r²SCAN-D4": 0.59, "B2GP-PLYP-D3(BJ)": 1.36}, "agreement": "They agree on its sign, and span 1.00 eV (278% of ωB97M-V's).", "of_which_eV": {"zero-point": -0.18, "spin–orbit": 0.0}, "dissociation_energy_of_Co(CF3)(CO)4⁻_into_these_in_ωB97M-V_eV": 1.49}, {"ion pair": "e⁻ + Co(CF3)(CO)4 → Co(CO)4⁺ + CF3⁻ + e⁻", "eV": {"ωB97M-V": 7.38, "PBE0-D3(BJ)": 7.82, "r²SCAN-D4": 8.69, "B2GP-PLYP-D3(BJ)": 8.99}, "agreement": "They agree on its sign, and span 1.61 eV (22% of ωB97M-V's).", "of_which_eV": {"zero-point": -0.22, "spin–orbit": 0.0}}]}, {"parts": [{"species": "Co(CF3)(CO)3", "name": "tricarbonyl(trifluoromethyl)cobalt", "spins": {"Co(CF3)(CO)3": "singlet", "Co(CF3)(CO)3⁺": "doublet", "Co(CF3)(CO)3⁻": "doublet"}, "in_ωB97M-V_eV": {"adiabatic ionisation energy": 7.62, "adiabatic electron affinity": 2.16}}, {"species": "CO", "name": "carbon monoxide", "spins": {"CO": "singlet", "CO⁺": "doublet"}, "in_ωB97M-V_eV": {"adiabatic ionisation energy": 14.21}, "notes": ["No form of CO⁻ was found that holds its electron and lies less than 1 eV above CO, in ωB97X-D3(BJ) and without zero-point energy."]}], "thresholds": [{"bond dissociation energy at 0 K": "Co(CF3)(CO)4 → Co(CF3)(CO)3 + CO", "eV": {"ωB97M-V": 1.19, "PBE0-D3(BJ)": 1.36, "r²SCAN-D4": 1.67, "B2GP-PLYP-D3(BJ)": 1.84}, "agreement": "They agree on its sign, and span 0.65 eV (55% of ωB97M-V's).", "of_which_eV": {"zero-point": -0.11, "spin–orbit": 0.0}}, {"dissociative ionisation": "e⁻ + Co(CF3)(CO)4 → Co(CF3)(CO)3⁺ + CO + 2 e⁻", "eV": {"ωB97M-V": 8.81, "PBE0-D3(BJ)": 9.2, "r²SCAN-D4": 9.97, "B2GP-PLYP-D3(BJ)": 10.71}, "agreement": "They agree on its sign, and span 1.90 eV (22% of ωB97M-V's).", "of_which_eV": {"zero-point": -0.11, "spin–orbit": 0.0}, "dissociation_energy_of_Co(CF3)(CO)4⁺_into_these_in_ωB97M-V_eV": 0.91}, {"dissociative ionisation": "e⁻ + Co(CF3)(CO)4 → Co(CF3)(CO)3 + CO⁺ + 2 e⁻", "eV": {"ωB97M-V": 15.41, "PBE0-D3(BJ)": 15.33, "r²SCAN-D4": 15.5, "B2GP-PLYP-D3(BJ)": 15.86}, "agreement": "They agree on its sign, and span 0.53 eV (3% of ωB97M-V's).", "of_which_eV": {"zero-point": -0.1, "spin–orbit": 0.0}, "dissociation_energy_of_Co(CF3)(CO)4⁺_into_these_in_ωB97M-V_eV": 7.5}, {"dissociative attachment": "e⁻ + Co(CF3)(CO)4 → Co(CF3)(CO)3⁻ + CO", "eV": {"ωB97M-V": -0.97, "PBE0-D3(BJ)": -0.96, "r²SCAN-D4": -0.88, "B2GP-PLYP-D3(BJ)": 0.42}, "agreement": "They disagree on its sign, and span 1.39 eV (143% of ωB97M-V's).", "of_which_eV": {"zero-point": -0.18, "spin–orbit": 0.0}, "dissociation_energy_of_Co(CF3)(CO)4⁻_into_these_in_ωB97M-V_eV": 0.16}, {"ion pair": "e⁻ + Co(CF3)(CO)4 → Co(CF3)(CO)3⁻ + CO⁺ + e⁻", "eV": {"ωB97M-V": 13.25, "PBE0-D3(BJ)": 13.02, "r²SCAN-D4": 12.95, "B2GP-PLYP-D3(BJ)": 14.44}, "agreement": "They agree on its sign, and span 1.49 eV (11% of ωB97M-V's).", "of_which_eV": {"zero-point": -0.18, "spin–orbit": 0.0}}]}], "notes": ["In ωB97M-V the lowest dissociative ionisation here is e⁻ + Co(CF3)(CO)4 → Co(CF3)(CO)3⁺ + CO + 2 e⁻, at 8.81 eV. Another is lower in B2GP-PLYP-D3(BJ).", "In ωB97M-V the lowest dissociative attachment here is e⁻ + Co(CF3)(CO)4 → Co(CF3)(CO)3⁻ + CO, at -0.97 eV. Another is lower in r²SCAN-D4 and B2GP-PLYP-D3(BJ)."]}, "structures": [{"species": "Co(CF3)(CO)4", "spin": "singlet", "in_ωB97X-D3(BJ)": {"parts": [{"part": "Co", "count": 1, "Hirshfeld_charge_e": -0.05}, {"part": "CF3", "count": 1, "distances_Å": {"Co–C": 1.965}, "Hirshfeld_charge_e": -0.19}, {"part": "CO", "count": 3, "distances_Å": {"Co–C": 1.829}, "Hirshfeld_charge_e": 0.05}, {"part": "CO", "count": 1, "distances_Å": {"Co–C": 1.827}, "Hirshfeld_charge_e": 0.08}], "angles_degrees": {"C–Co–C": [87, 93, 94, 120, 180]}, "zero_point_energy_eV": 1.302, "atoms_Å": "Co 0.000 0.000 0.000; F -0.283 -1.974 1.962; C -0.901 -0.839 1.532; F -0.972 -0.027 2.622; F -2.185 -1.203 1.263; C -1.326 1.259 0.051; O -2.155 2.032 0.091; C 1.456 0.173 1.093; O 2.352 0.276 1.781; C -0.281 -1.575 -0.886; O -0.459 -2.558 -1.425; C 0.838 0.782 -1.423; O 1.358 1.269 -2.305"}}, {"species": "Co(CF3)(CO)4⁺", "spin": "doublet", "⟨S²⟩_in_ωB97M-V": 0.78, "spins_relaxed": ["doublet", "quartet"], "starts_relaxed": {"by the learned potential": 22, "by DFT": 4}, "in_ωB97X-D3(BJ)": {"parts": [{"part": "Co", "count": 1, "Hirshfeld_charge_e": 0.12, "Hirshfeld_spin": 1.01}, {"part": "CF3", "count": 1, "distances_Å": {"Co–C": 1.96}, "Hirshfeld_charge_e": -0.04, "Hirshfeld_spin": -0.09}, {"part": "CO", "count": 2, "distances_Å": {"Co–C": 1.94}, "Hirshfeld_charge_e": 0.24, "Hirshfeld_spin": 0.02}, {"part": "CO", "count": 1, "distances_Å": {"Co–C": 1.994}, "Hirshfeld_charge_e": 0.21, "Hirshfeld_spin": 0.03}, {"part": "CO", "count": 1, "distances_Å": {"Co–C": 1.96}, "Hirshfeld_charge_e": 0.23, "Hirshfeld_spin": 0.0}], "angles_degrees": {"C–Co–C": [86, 90, 93, 95, 100, 159, 175]}, "zero_point_energy_eV": 1.269, "atoms_Å": "Co 0.000 0.000 0.000; F -0.274 -1.918 1.992; C -0.919 -0.841 1.513; F -1.109 -0.004 2.548; F -2.122 -1.233 1.058; C -1.041 1.585 0.409; O -1.632 2.507 0.643; C 1.591 0.334 1.155; O 2.452 0.494 1.854; C 0.396 -1.803 -0.597; O 0.634 -2.841 -0.945; C 0.776 0.807 -1.609; O 1.226 1.270 -2.525"}}, {"species": "Co(CF3)(CO)4⁻", "spin": "doublet", "⟨S²⟩_in_ωB97M-V": 0.79, "starts_relaxed": {"by the learned potential": 18, "by DFT": 3}, "in_ωB97X-D3(BJ)": {"parts": [{"part": "Co", "count": 1, "Hirshfeld_charge_e": -0.12, "Hirshfeld_spin": 0.6}, {"part": "CF3", "count": 1, "distances_Å": {"Co–C": 2.035}, "Hirshfeld_charge_e": -0.39, "Hirshfeld_spin": 0.04}, {"part": "CO", "count": 2, "distances_Å": {"Co–C": 1.785}, "Hirshfeld_charge_e": -0.11, "Hirshfeld_spin": -0.01}, {"part": "CO", "count": 1, "distances_Å": {"Co–C": 1.832}, "Hirshfeld_charge_e": -0.08, "Hirshfeld_spin": 0.0}, {"part": "CO", "count": 1, "distances_Å": {"Co–C": 2.06}, "Hirshfeld_charge_e": -0.19, "Hirshfeld_spin": 0.4}], "angles_degrees": {"C–Co–C": [88, 89, 90, 94, 119, 120, 177]}, "zero_point_energy_eV": 1.192, "atoms_Å": "Co 0.000 0.000 0.000; F 0.498 -1.951 2.100; C -0.498 -1.106 1.634; F -0.834 -0.370 2.760; F -1.582 -1.955 1.479; C -1.620 0.750 0.022; O -2.687 1.176 0.081; C 1.377 0.752 0.946; O 2.225 1.198 1.576; C 0.260 -1.503 -0.928; O 0.385 -2.510 -1.471; C 0.409 1.068 -1.713; O -0.066 1.134 -2.772"}}], "notes_on_the_results": {"doubts": ["ωB97M-V lies 0.56 eV outside the other functionals' range for e⁻ + Co(CF3)(CO)4 → Co(CO)4⁻ + CF3 (and over 0.3 eV for 2 more thresholds), so the main value is unsure. In smaller compounds of transition metals where it did so, CCSD(T) usually lay towards the others.", "The double hybrid lies 2.36 eV outside the other functionals' range for e⁻ + Co(CF3)(CO)4 → Co(CO)4⁻ + CF3 (and over 0.6 eV for the anion's vertical detachment energy, the vertical ionisation energy, the adiabatic ionisation energy, the adiabatic electron affinity, the vertical electron affinity and 6 more thresholds). Either side may be wrong, as where one determinant describes a species badly.", "In the reference determinant of B2GP-PLYP-D3(BJ), Co(CF3)(CO)4⁻ is a mixture of spins (⟨S²⟩ is 1.45, against 0.75 for a pure doublet), which makes B2GP-PLYP-D3(BJ) less sure.", "In the reference determinant of B2GP-PLYP-D3(BJ), Co(CO)4 is a mixture of spins (⟨S²⟩ is 1.35, against 0.75 for a pure doublet), which makes B2GP-PLYP-D3(BJ) less sure.", "The methods disagree on the spin of Co(CO)4⁺: the singlet is lower in B2GP-PLYP-D3(BJ), by up to 0.09 eV. The relaxed Co(CO)4⁺ is taken as the triplet in every method.", "The triplet of Co(CF3)(CO)3 lies too close to its singlet to be sure of its spin.", "In the reference determinant of B2GP-PLYP-D3(BJ), Co(CF3)(CO)3⁻ is a mixture of spins (⟨S²⟩ is 1.49, against 0.75 for a pure doublet), which makes B2GP-PLYP-D3(BJ) less sure.", "In the reference determinant of B2GP-PLYP-D3(BJ), Co(CF3)(CO)4⁻ at the neutral's structure is a mixture of spins (⟨S²⟩ is 1.57, against 0.75 for a pure doublet), which makes B2GP-PLYP-D3(BJ) less sure."]}, "run_times": ["ωB97X-D3(BJ) relaxations of a neutral species, with its vibrations, and its single points in four functionals and with spin–orbit coupling, and its ions at that structure, its Hartree–Fock orbitals and its dipole in small fields, in PySCF (13 atoms): 1,182 s on 16 vCPUs (AMD EPYC).", "search over the ions' shapes, conformers and spins, with the learned potential OrbMol-v2, 4 runs (4 to 13 atoms): 17 to 54 s each on 4 vCPUs (AMD EPYC).", "ωB97X-D3(BJ) relaxations of a cation, with its vibrations, and its single points in four functionals and with spin–orbit coupling, in PySCF (13 atoms): 1,458 s on 16 vCPUs (AMD EPYC).", "ωB97X-D3(BJ) relaxations of an anion, with its vibrations, and its single points in four functionals and with spin–orbit coupling, in PySCF (13 atoms): 2,263 s on 16 vCPUs (Intel Xeon).", "ωB97X-D3(BJ) relaxations of a neutral species, with its vibrations, and its single points in four functionals and with spin–orbit coupling, and its ions at that structure, its Hartree–Fock orbitals and its dipole in small fields, in PySCF, 2 runs (9 to 11 atoms): 2,097 to 2,776 s each on 8 vCPUs (AMD EPYC).", "ωB97X-D3(BJ) relaxations of a cation, with its vibrations, and its single points in four functionals and with spin–orbit coupling, in PySCF, 2 runs (9 to 11 atoms): 1,910 to 3,899 s each on 8 vCPUs (AMD EPYC, Intel Xeon).", "ωB97X-D3(BJ) relaxations of an anion, with its vibrations, and its single points in four functionals and with spin–orbit coupling, in PySCF, 2 runs (9 to 11 atoms): 1,157 to 3,696 s each on 8 vCPUs (Intel Xeon).", "ωB97X-D3(BJ) relaxations of a neutral species, with its vibrations, and its single points in four functionals and with spin–orbit coupling, and its ions at that structure, its Hartree–Fock orbitals and its dipole in small fields, in PySCF, 2 runs (2 to 4 atoms): 21 to 141 s each on 4 vCPUs (AMD EPYC).", "ωB97X-D3(BJ) relaxations of a cation, with its vibrations, and its single points in four functionals and with spin–orbit coupling, in PySCF, 2 runs (2 to 4 atoms): 26 to 104 s each on 4 vCPUs (AMD EPYC).", "ωB97X-D3(BJ) relaxations of an anion, with its vibrations, and its single points in four functionals and with spin–orbit coupling, in PySCF (4 atoms): 121 s on 4 vCPUs (AMD EPYC).", "ωB97X-D3(BJ) relaxations of an anion, in PySCF (2 atoms): 14 s on 4 vCPUs (AMD EPYC)."]}